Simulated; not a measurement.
{"series": "A molecule breaks one of a surface atom's bonds (the etchant: SF₄; the proton's relay: none; the atom's end groups: F; the atom's bonds to the solid: 3; the kind of bond: one to the solid)", "what_changes": "the surface and its site", "about": "These values are gathered from the members' own records, and the series may have further members that aren't given here. A pair of members is compared in the methods that have both. The methods disagree on it if two put it in opposite orders, each by more than any stated margin, and it's otherwise too close to tell if one is within that margin. Signs are counted likewise. A percentage is null where the mean size is within the margin. Agreement between methods doesn't show that they're right.", "quantities": [{"quantity": "the barrier from the lowest earlier minimum on the surface to the saddle, in eV", "methods_and_checks": ["Plane-wave PAW DFT on slabs in VASP 6.6.1, with no zero-point terms. A learned potential proposed the structures, r²SCAN+rVV10 converged them, and any other method is a single point on those. Where 17 saddles from the same search were set against experiments, mostly for small molecules on silicon and metals, r²SCAN+rVV10's energy from the gas was off by 0.38 eV on average (70% of their mean size), and too low in 16. Against seven measured activation energies of eliminations from silanes, halodisilanes and germanes in the gas, r²SCAN+rVV10 with zero-point terms was off by 0.18 eV on average (8%), and missed our mark on the changes between like reactions (0.28 eV off, or about 100% of their mean size). On those molecules ωB97M-V (7%) and CCSD(T) (5%) met our marks. The highest step of one atom's removal didn't predict the measured activation energies of eight whole etches of Si and SiO₂, and missed our mark. Three of those, all by halogens or their atoms, had a stage for which no path to a stable product was found, and the other five were off by 0.8 eV on average (about 80%). These checks, and any counts of repeated searches, are from calculations in our DFT code, another code. The quickest 26 of 28 steps that were searched afresh in both codes had the same sort of outcome, though in one a search found only a part of the path. Their r²SCAN+rVV10 barriers and other energies differed by a mean 0.018 eV (under 2%), and by at most 0.05 eV but for two reaction energies (0.13 and 0.28 eV), whose searches probably found different products. The other 2 weren't compared. RPBE has no dispersion term, so can put a state that dispersion binds, as it does a large adsorbed molecule, far too high. The methods' agreement is therefore also counted without it. A value “on a cluster” is a hybrid's on the slab, corrected to the named method on a cluster that is cut from it, and so isn't independent of that hybrid's."], "members": [{"member": "amorphous SiO₂ with 4.1 OH per nm²; site 1; (*O)₃SiF; bond to *O (a back bond)", "note": "Its own record lists a doubt. It counts from a form of the surface 0.25 eV below the prepared one.", "r²SCAN+rVV10": 0.91, "CCSD(T) on a cluster": 1.05, "HSE06-D3(BJ)": 1.07, "rev-vdW-DF2": 0.92, "RPBE": 1.38, "ωB97M-V on a cluster": 0.99}, {"member": "α-cristobalite SiO₂(101) with 4.9 single silanols per nm²; site 1; (*O)₃SiF; bond to *O (a back bond)", "r²SCAN+rVV10": 1.27, "CCSD(T) on a cluster": 1.42, "HSE06-D3(BJ)": 1.45, "rev-vdW-DF2": 1.33, "RPBE": 1.78, "ωB97M-V on a cluster": 1.38}], "agreement": {"margin": 0.03, "all methods but CCSD(T) on a cluster and RPBE and ωB97M-V on a cluster": {"on_each_member's_sign": {"agree": 2, "disagree": 0}, "on_each_pair's_order": {"agree": 1, "disagree": 0}}, "all methods": {"on_each_member's_sign": {"agree": 2, "disagree": 0}, "on_each_pair's_order": {"agree": 1, "disagree": 0}}, "HSE06-D3(BJ) against r²SCAN+rVV10": {"on_each_member's_sign": {"agree": 2, "disagree": 0}, "on_each_pair's_order": {"agree": 1, "disagree": 0}, "mean_difference": 0.17, "mean_absolute_difference_as_percent_of_the_mean_size": 15.6, "mean_absolute_difference_in_changes_between_members_as_percent_of_their_mean_size": 5.6}, "rev-vdW-DF2 against r²SCAN+rVV10": {"on_each_member's_sign": {"agree": 2, "disagree": 0}, "on_each_pair's_order": {"agree": 1, "disagree": 0}, "mean_difference": 0.035, "mean_absolute_difference_as_percent_of_the_mean_size": 3.2, "mean_absolute_difference_in_changes_between_members_as_percent_of_their_mean_size": 13.9}, "CCSD(T) on a cluster against r²SCAN+rVV10": {"on_each_member's_sign": {"agree": 2, "disagree": 0}, "on_each_pair's_order": {"agree": 1, "disagree": 0}, "mean_difference": 0.145, "mean_absolute_difference_as_percent_of_the_mean_size": 13.3, "mean_absolute_difference_in_changes_between_members_as_percent_of_their_mean_size": 2.8}, "RPBE against r²SCAN+rVV10": {"on_each_member's_sign": {"agree": 2, "disagree": 0}, "on_each_pair's_order": {"agree": 1, "disagree": 0}, "mean_difference": 0.49, "mean_absolute_difference_as_percent_of_the_mean_size": 45.0, "mean_absolute_difference_in_changes_between_members_as_percent_of_their_mean_size": 11.1}, "ωB97M-V on a cluster against r²SCAN+rVV10": {"on_each_member's_sign": {"agree": 2, "disagree": 0}, "on_each_pair's_order": {"agree": 1, "disagree": 0}, "mean_difference": 0.095, "mean_absolute_difference_as_percent_of_the_mean_size": 8.7, "mean_absolute_difference_in_changes_between_members_as_percent_of_their_mean_size": 8.3}}}, {"quantity": "the largest rise on the whole way from the reactants to the products, any desorption included, in eV", "methods_and_checks": ["Plane-wave PAW DFT on slabs in VASP 6.6.1, with no zero-point terms. A learned potential proposed the structures, r²SCAN+rVV10 converged them, and any other method is a single point on those. Where 17 saddles from the same search were set against experiments, mostly for small molecules on silicon and metals, r²SCAN+rVV10's energy from the gas was off by 0.38 eV on average (70% of their mean size), and too low in 16. Against seven measured activation energies of eliminations from silanes, halodisilanes and germanes in the gas, r²SCAN+rVV10 with zero-point terms was off by 0.18 eV on average (8%), and missed our mark on the changes between like reactions (0.28 eV off, or about 100% of their mean size). On those molecules ωB97M-V (7%) and CCSD(T) (5%) met our marks. The highest step of one atom's removal didn't predict the measured activation energies of eight whole etches of Si and SiO₂, and missed our mark. Three of those, all by halogens or their atoms, had a stage for which no path to a stable product was found, and the other five were off by 0.8 eV on average (about 80%). These checks, and any counts of repeated searches, are from calculations in our DFT code, another code. The quickest 26 of 28 steps that were searched afresh in both codes had the same sort of outcome, though in one a search found only a part of the path. Their r²SCAN+rVV10 barriers and other energies differed by a mean 0.018 eV (under 2%), and by at most 0.05 eV but for two reaction energies (0.13 and 0.28 eV), whose searches probably found different products. The other 2 weren't compared. RPBE has no dispersion term, so can put a state that dispersion binds, as it does a large adsorbed molecule, far too high. The methods' agreement is therefore also counted without it. A value “on a cluster” is a hybrid's on the slab, corrected to the named method on a cluster that is cut from it, and so isn't independent of that hybrid's."], "members": [{"member": "amorphous SiO₂ with 4.1 OH per nm²; site 1; (*O)₃SiF; bond to *O (a back bond)", "note": "Its own record lists a doubt. It counts from a form of the surface 0.25 eV below the prepared one.", "r²SCAN+rVV10": 0.91, "CCSD(T) on a cluster": 1.05, "HSE06-D3(BJ)": 1.07, "rev-vdW-DF2": 0.92, "RPBE": 1.45, "ωB97M-V on a cluster": 0.99}, {"member": "α-cristobalite SiO₂(101) with 4.9 single silanols per nm²; site 1; (*O)₃SiF; bond to *O (a back bond)", "r²SCAN+rVV10": 1.27, "CCSD(T) on a cluster": 1.42, "HSE06-D3(BJ)": 1.45, "rev-vdW-DF2": 1.33, "RPBE": 1.78, "ωB97M-V on a cluster": 1.38}], "agreement": {"margin": 0.03, "all methods but CCSD(T) on a cluster and RPBE and ωB97M-V on a cluster": {"on_each_member's_sign": {"agree": 2, "disagree": 0}, "on_each_pair's_order": {"agree": 1, "disagree": 0}}, "all methods": {"on_each_member's_sign": {"agree": 2, "disagree": 0}, "on_each_pair's_order": {"agree": 1, "disagree": 0}}, "HSE06-D3(BJ) against r²SCAN+rVV10": {"on_each_member's_sign": {"agree": 2, "disagree": 0}, "on_each_pair's_order": {"agree": 1, "disagree": 0}, "mean_difference": 0.17, "mean_absolute_difference_as_percent_of_the_mean_size": 15.6, "mean_absolute_difference_in_changes_between_members_as_percent_of_their_mean_size": 5.6}, "rev-vdW-DF2 against r²SCAN+rVV10": {"on_each_member's_sign": {"agree": 2, "disagree": 0}, "on_each_pair's_order": {"agree": 1, "disagree": 0}, "mean_difference": 0.035, "mean_absolute_difference_as_percent_of_the_mean_size": 3.2, "mean_absolute_difference_in_changes_between_members_as_percent_of_their_mean_size": 13.9}, "CCSD(T) on a cluster against r²SCAN+rVV10": {"on_each_member's_sign": {"agree": 2, "disagree": 0}, "on_each_pair's_order": {"agree": 1, "disagree": 0}, "mean_difference": 0.145, "mean_absolute_difference_as_percent_of_the_mean_size": 13.3, "mean_absolute_difference_in_changes_between_members_as_percent_of_their_mean_size": 2.8}, "RPBE against r²SCAN+rVV10": {"on_each_member's_sign": {"agree": 2, "disagree": 0}, "on_each_pair's_order": {"agree": 1, "disagree": 0}, "mean_difference": 0.525, "mean_absolute_difference_as_percent_of_the_mean_size": 48.2, "mean_absolute_difference_in_changes_between_members_as_percent_of_their_mean_size": 8.3}, "ωB97M-V on a cluster against r²SCAN+rVV10": {"on_each_member's_sign": {"agree": 2, "disagree": 0}, "on_each_pair's_order": {"agree": 1, "disagree": 0}, "mean_difference": 0.095, "mean_absolute_difference_as_percent_of_the_mean_size": 8.7, "mean_absolute_difference_in_changes_between_members_as_percent_of_their_mean_size": 8.3}}}, {"quantity": "the saddle's energy from the gas, in eV", "methods_and_checks": ["Plane-wave PAW DFT on slabs in VASP 6.6.1, with no zero-point terms. A learned potential proposed the structures, r²SCAN+rVV10 converged them, and any other method is a single point on those. Where 17 saddles from the same search were set against experiments, mostly for small molecules on silicon and metals, r²SCAN+rVV10's energy from the gas was off by 0.38 eV on average (70% of their mean size), and too low in 16. Against seven measured activation energies of eliminations from silanes, halodisilanes and germanes in the gas, r²SCAN+rVV10 with zero-point terms was off by 0.18 eV on average (8%), and missed our mark on the changes between like reactions (0.28 eV off, or about 100% of their mean size). On those molecules ωB97M-V (7%) and CCSD(T) (5%) met our marks. The highest step of one atom's removal didn't predict the measured activation energies of eight whole etches of Si and SiO₂, and missed our mark. Three of those, all by halogens or their atoms, had a stage for which no path to a stable product was found, and the other five were off by 0.8 eV on average (about 80%). These checks, and any counts of repeated searches, are from calculations in our DFT code, another code. The quickest 26 of 28 steps that were searched afresh in both codes had the same sort of outcome, though in one a search found only a part of the path. Their r²SCAN+rVV10 barriers and other energies differed by a mean 0.018 eV (under 2%), and by at most 0.05 eV but for two reaction energies (0.13 and 0.28 eV), whose searches probably found different products. The other 2 weren't compared. RPBE has no dispersion term, so can put a state that dispersion binds, as it does a large adsorbed molecule, far too high. The methods' agreement is therefore also counted without it. A value “on a cluster” is a hybrid's on the slab, corrected to the named method on a cluster that is cut from it, and so isn't independent of that hybrid's."], "members": [{"member": "amorphous SiO₂ with 4.1 OH per nm²; site 1; (*O)₃SiF; bond to *O (a back bond)", "note": "Its own record lists a doubt. It counts from a form of the surface 0.25 eV below the prepared one.", "r²SCAN+rVV10": 0.36, "CCSD(T) on a cluster": 0.54, "HSE06-D3(BJ)": 0.55, "rev-vdW-DF2": 0.44, "RPBE": 1.45, "ωB97M-V on a cluster": 0.47}, {"member": "α-cristobalite SiO₂(101) with 4.9 single silanols per nm²; site 1; (*O)₃SiF; bond to *O (a back bond)", "r²SCAN+rVV10": 0.69, "CCSD(T) on a cluster": 0.9, "HSE06-D3(BJ)": 0.92, "rev-vdW-DF2": 0.81, "RPBE": 1.78, "ωB97M-V on a cluster": 0.86}], "agreement": {"margin": 0.03, "all methods but CCSD(T) on a cluster and RPBE and ωB97M-V on a cluster": {"on_each_member's_sign": {"agree": 2, "disagree": 0}, "on_each_pair's_order": {"agree": 1, "disagree": 0}}, "all methods": {"on_each_member's_sign": {"agree": 2, "disagree": 0}, "on_each_pair's_order": {"agree": 1, "disagree": 0}}, "HSE06-D3(BJ) against r²SCAN+rVV10": {"on_each_member's_sign": {"agree": 2, "disagree": 0}, "on_each_pair's_order": {"agree": 1, "disagree": 0}, "mean_difference": 0.21, "mean_absolute_difference_as_percent_of_the_mean_size": 40.0, "mean_absolute_difference_in_changes_between_members_as_percent_of_their_mean_size": 12.1}, "rev-vdW-DF2 against r²SCAN+rVV10": {"on_each_member's_sign": {"agree": 2, "disagree": 0}, "on_each_pair's_order": {"agree": 1, "disagree": 0}, "mean_difference": 0.1, "mean_absolute_difference_as_percent_of_the_mean_size": 19.0, "mean_absolute_difference_in_changes_between_members_as_percent_of_their_mean_size": 12.1}, "CCSD(T) on a cluster against r²SCAN+rVV10": {"on_each_member's_sign": {"agree": 2, "disagree": 0}, "on_each_pair's_order": {"agree": 1, "disagree": 0}, "mean_difference": 0.195, "mean_absolute_difference_as_percent_of_the_mean_size": 37.1, "mean_absolute_difference_in_changes_between_members_as_percent_of_their_mean_size": 9.1}, "RPBE against r²SCAN+rVV10": {"on_each_member's_sign": {"agree": 2, "disagree": 0}, "on_each_pair's_order": {"agree": 1, "disagree": 0}, "mean_difference": 1.09, "mean_absolute_difference_as_percent_of_the_mean_size": 207.6, "mean_absolute_difference_in_changes_between_members_as_percent_of_their_mean_size": 0.0}, "ωB97M-V on a cluster against r²SCAN+rVV10": {"on_each_member's_sign": {"agree": 2, "disagree": 0}, "on_each_pair's_order": {"agree": 1, "disagree": 0}, "mean_difference": 0.14, "mean_absolute_difference_as_percent_of_the_mean_size": 26.7, "mean_absolute_difference_in_changes_between_members_as_percent_of_their_mean_size": 18.2}}}, {"quantity": "the adsorption energy, in eV", "methods_and_checks": ["Plane-wave PAW DFT on slabs in VASP 6.6.1, with no zero-point terms. A learned potential proposed the structures, r²SCAN+rVV10 converged them, and any other method is a single point on those. Where 17 saddles from the same search were set against experiments, mostly for small molecules on silicon and metals, r²SCAN+rVV10's energy from the gas was off by 0.38 eV on average (70% of their mean size), and too low in 16. Against seven measured activation energies of eliminations from silanes, halodisilanes and germanes in the gas, r²SCAN+rVV10 with zero-point terms was off by 0.18 eV on average (8%), and missed our mark on the changes between like reactions (0.28 eV off, or about 100% of their mean size). On those molecules ωB97M-V (7%) and CCSD(T) (5%) met our marks. The highest step of one atom's removal didn't predict the measured activation energies of eight whole etches of Si and SiO₂, and missed our mark. Three of those, all by halogens or their atoms, had a stage for which no path to a stable product was found, and the other five were off by 0.8 eV on average (about 80%). These checks, and any counts of repeated searches, are from calculations in our DFT code, another code. The quickest 26 of 28 steps that were searched afresh in both codes had the same sort of outcome, though in one a search found only a part of the path. Their r²SCAN+rVV10 barriers and other energies differed by a mean 0.018 eV (under 2%), and by at most 0.05 eV but for two reaction energies (0.13 and 0.28 eV), whose searches probably found different products. The other 2 weren't compared. RPBE has no dispersion term, so can put a state that dispersion binds, as it does a large adsorbed molecule, far too high. The methods' agreement is therefore also counted without it. A value “on a cluster” is a hybrid's on the slab, corrected to the named method on a cluster that is cut from it, and so isn't independent of that hybrid's."], "members": [{"member": "amorphous SiO₂ with 4.1 OH per nm²; site 1; (*O)₃SiF; bond to *O (a back bond)", "note": "Its own record lists a doubt. It counts from a form of the surface 0.25 eV below the prepared one.", "r²SCAN+rVV10": -0.55, "CCSD(T) on a cluster": -0.51, "HSE06-D3(BJ)": -0.52, "rev-vdW-DF2": -0.49, "RPBE": 0.07, "ωB97M-V on a cluster": -0.52}, {"member": "α-cristobalite SiO₂(101) with 4.9 single silanols per nm²; site 1; (*O)₃SiF; bond to *O (a back bond)", "r²SCAN+rVV10": -0.59, "CCSD(T) on a cluster": -0.52, "HSE06-D3(BJ)": -0.52, "rev-vdW-DF2": -0.52, "RPBE": 0.01, "ωB97M-V on a cluster": -0.52}], "agreement": {"margin": 0.03, "all methods but CCSD(T) on a cluster and RPBE and ωB97M-V on a cluster": {"on_each_member's_sign": {"agree": 2, "disagree": 0}, "on_each_pair's_order": {"agree": 0, "disagree": 0, "too_close_to_tell": 1}}, "all methods": {"on_each_member's_sign": {"agree": 0, "disagree": 1, "too_close_to_tell": 1}, "on_each_pair's_order": {"agree": 0, "disagree": 0, "too_close_to_tell": 1}}, "HSE06-D3(BJ) against r²SCAN+rVV10": {"on_each_member's_sign": {"agree": 2, "disagree": 0}, "on_each_pair's_order": {"agree": 0, "disagree": 0, "too_close_to_tell": 1}, "mean_difference": 0.05, "mean_absolute_difference_as_percent_of_the_mean_size": 8.8, "mean_absolute_difference_in_changes_between_members_as_percent_of_their_mean_size": 100.0}, "rev-vdW-DF2 against r²SCAN+rVV10": {"on_each_member's_sign": {"agree": 2, "disagree": 0}, "on_each_pair's_order": {"agree": 0, "disagree": 0, "too_close_to_tell": 1}, "mean_difference": 0.065, "mean_absolute_difference_as_percent_of_the_mean_size": 11.4, "mean_absolute_difference_in_changes_between_members_as_percent_of_their_mean_size": 25.0}, "CCSD(T) on a cluster against r²SCAN+rVV10": {"on_each_member's_sign": {"agree": 2, "disagree": 0}, "on_each_pair's_order": {"agree": 0, "disagree": 0, "too_close_to_tell": 1}, "mean_difference": 0.055, "mean_absolute_difference_as_percent_of_the_mean_size": 9.6, "mean_absolute_difference_in_changes_between_members_as_percent_of_their_mean_size": 75.0}, "RPBE against r²SCAN+rVV10": {"on_each_member's_sign": {"agree": 0, "disagree": 1, "too_close_to_tell": 1}, "on_each_pair's_order": {"agree": 1, "disagree": 0}, "mean_difference": 0.61, "mean_absolute_difference_as_percent_of_the_mean_size": 107.0, "mean_absolute_difference_in_changes_between_members_as_percent_of_their_mean_size": 50.0}, "ωB97M-V on a cluster against r²SCAN+rVV10": {"on_each_member's_sign": {"agree": 2, "disagree": 0}, "on_each_pair's_order": {"agree": 0, "disagree": 0, "too_close_to_tell": 1}, "mean_difference": 0.05, "mean_absolute_difference_as_percent_of_the_mean_size": 8.8, "mean_absolute_difference_in_changes_between_members_as_percent_of_their_mean_size": 100.0}}}, {"quantity": "the reaction energy, in eV", "methods_and_checks": ["Plane-wave PAW DFT on slabs in VASP 6.6.1, with no zero-point terms. A learned potential proposed the structures, r²SCAN+rVV10 converged them, and any other method is a single point on those. Where 17 saddles from the same search were set against experiments, mostly for small molecules on silicon and metals, r²SCAN+rVV10's energy from the gas was off by 0.38 eV on average (70% of their mean size), and too low in 16. Against seven measured activation energies of eliminations from silanes, halodisilanes and germanes in the gas, r²SCAN+rVV10 with zero-point terms was off by 0.18 eV on average (8%), and missed our mark on the changes between like reactions (0.28 eV off, or about 100% of their mean size). On those molecules ωB97M-V (7%) and CCSD(T) (5%) met our marks. The highest step of one atom's removal didn't predict the measured activation energies of eight whole etches of Si and SiO₂, and missed our mark. Three of those, all by halogens or their atoms, had a stage for which no path to a stable product was found, and the other five were off by 0.8 eV on average (about 80%). These checks, and any counts of repeated searches, are from calculations in our DFT code, another code. The quickest 26 of 28 steps that were searched afresh in both codes had the same sort of outcome, though in one a search found only a part of the path. Their r²SCAN+rVV10 barriers and other energies differed by a mean 0.018 eV (under 2%), and by at most 0.05 eV but for two reaction energies (0.13 and 0.28 eV), whose searches probably found different products. The other 2 weren't compared. RPBE has no dispersion term, so can put a state that dispersion binds, as it does a large adsorbed molecule, far too high. The methods' agreement is therefore also counted without it. A value “on a cluster” is a hybrid's on the slab, corrected to the named method on a cluster that is cut from it, and so isn't independent of that hybrid's."], "members": [{"member": "amorphous SiO₂ with 4.1 OH per nm²; site 1; (*O)₃SiF; bond to *O (a back bond)", "note": "Its own record lists a doubt. It counts from a form of the surface 0.25 eV below the prepared one. It's to the lowest product found, which is at another bond or site than the path. The path's own is +0.16 eV in r²SCAN+rVV10.", "r²SCAN+rVV10": -1.71, "HSE06-D3(BJ)": -1.61, "rev-vdW-DF2": -1.59, "RPBE": -0.95}, {"member": "α-cristobalite SiO₂(101) with 4.9 single silanols per nm²; site 1; (*O)₃SiF; bond to *O (a back bond)", "note": "It's to the lowest product found. The path's own is +0.45 eV in r²SCAN+rVV10.", "r²SCAN+rVV10": 0.03, "HSE06-D3(BJ)": 0.27, "rev-vdW-DF2": 0.28, "RPBE": 1.38}], "agreement": {"margin": 0.03, "all methods but RPBE": {"on_each_member's_sign": {"agree": 1, "disagree": 0, "too_close_to_tell": 1}, "on_each_pair's_order": {"agree": 1, "disagree": 0}}, "all methods": {"on_each_member's_sign": {"agree": 1, "disagree": 0, "too_close_to_tell": 1}, "on_each_pair's_order": {"agree": 1, "disagree": 0}}, "HSE06-D3(BJ) against r²SCAN+rVV10": {"on_each_member's_sign": {"agree": 1, "disagree": 0, "too_close_to_tell": 1}, "on_each_pair's_order": {"agree": 1, "disagree": 0}, "mean_difference": 0.17, "mean_absolute_difference_as_percent_of_the_mean_size": 19.5, "mean_absolute_difference_in_changes_between_members_as_percent_of_their_mean_size": 8.0}, "rev-vdW-DF2 against r²SCAN+rVV10": {"on_each_member's_sign": {"agree": 1, "disagree": 0, "too_close_to_tell": 1}, "on_each_pair's_order": {"agree": 1, "disagree": 0}, "mean_difference": 0.185, "mean_absolute_difference_as_percent_of_the_mean_size": 21.3, "mean_absolute_difference_in_changes_between_members_as_percent_of_their_mean_size": 7.5}, "RPBE against r²SCAN+rVV10": {"on_each_member's_sign": {"agree": 1, "disagree": 0, "too_close_to_tell": 1}, "on_each_pair's_order": {"agree": 1, "disagree": 0}, "mean_difference": 1.05, "mean_absolute_difference_as_percent_of_the_mean_size": 121.3, "mean_absolute_difference_in_changes_between_members_as_percent_of_their_mean_size": 33.9}}}]}